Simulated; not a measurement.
{"formula": "Cu2InBS4", "space_group": "I-4", "property": "dielectric response", "method": {"name": "r²SCAN perturbation theory, at 0 K", "program": "dft"}, "notes": ["Our six compounds of Cu had electronic permittivities 15 to 38% too high.", "The indices and the reflectance, at normal incidence, hold well below the gap and above the vibrations, and the polarisability is by Clausius and Mossotti's relation. A single permittivity is a mean over directions, and the single index and the reflectance follow from the mean electronic permittivity. The principal indices are listed lowest first, and the birefringence is their spread.", "Tensors have x along a and y in the plane of a and b, and a Born tensor is that of the atom at its site's listed position, with a row for each direction of the field. An element's sites are numbered in the structure's order.", "The listed frequencies are harmonic, at Γ and transverse, with each degenerate set given once. Stability away from Γ wasn't calculated.", "The static permittivity is for a cell that keeps its shape, so it leaves out any part from a piezoelectric strain.", "The remaining notes are on the crystal's structure and ground state.", "r²SCAN puts Cu's and Ag's filled d levels too high, so such a compound's gap is typically 0.6 to 1.1 eV too narrow, and can close."], "caution": "Some of these results are doubtful; see the notes after them.", "structure": {"cell": {"a": 5.22, "c": 10.256}, "sites": [["Cu", "2a", 0, 0, 0], ["Cu", "2c", 0, 0.5, 0.25], ["In", "2b", 0, 0, 0.5], ["B", "2d", 0, 0.5, 0.75], ["S", "8g", 0.2027, 0.2654, 0.8564]], "relaxed_in": "r²SCAN", "starting_structure": "a calculated one, made by putting other elements into a structure from the Materials Project or the Crystallography Open Database and relaxing it with the learned potential PET-OMat"}, "values": {"static_permittivity": 10.3, "electronic_permittivity": 7.72, "ionic_permittivity": 2.55, "refractive_index": 2.78, "principal_refractive_indices": [2.772, 2.772, 2.792], "birefringence": 0.02, "reflectance_below_the_gap": 0.222, "electronic_polarisability_Å3_per_formula_unit": 23.1, "static_permittivity_tensor": [[10.3, 0, 0], [0, 10.3, 0], [0, 0, 10.3]], "electronic_permittivity_tensor": [[7.68, 0, 0], [0, 7.68, 0], [0, 0, 7.79]], "born_charges_e": [{"site": "Cu1", "mean": 0.64, "tensor": [[0.58, 0.15, 0], [-0.15, 0.58, 0], [0, 0, 0.76]]}, {"site": "Cu2", "mean": 0.73, "tensor": [[0.89, -0.03, 0], [0.03, 0.89, 0], [0, 0, 0.4]]}, {"site": "In", "mean": 3.04, "tensor": [[2.92, 0.07, 0], [-0.07, 2.92, 0], [0, 0, 3.28]]}, {"site": "B", "mean": 1.96, "tensor": [[1.99, -0.33, 0], [0.33, 1.99, 0], [0, 0, 1.91]]}, {"site": "S", "mean": -1.59, "tensor": [[-1.69, 0.22, -0.71], [0.15, -1.5, 0.23], [-0.62, 0.19, -1.59]]}], "infrared_active_frequencies_cm-1": [76, 102, 108, 118, 189, 236, 285, 311, 356, 385, 582, 583], "permittivity_that_each_adds": [0.04, 0.13, 0.05, 0.16, 0.91, 0.41, 0.08, 0.01, 0.14, 0.06, 0.18, 0.4], "other_optical_frequencies_cm-1": [305, 325, 393], "highest_polar_longitudinal_frequency_cm-1": 606}, "ground_state": {"method": "r²SCAN", "program": "dft", "energy_above_hull_meV_per_atom": 27, "magnetic_order": "none"}, "notes_on_the_results": {"notes": ["The k-mesh may be coarse for the vibrations. It wasn't refined further, since a small error in their forces would change the static permittivity by under 4%.", "Of the 2.55 that the ions add to the mean permittivity, 0.91 comes from the vibration at 189 cm⁻¹ (kinetic energy 58% S and 28% Cu), 0.41 from that at 236 cm⁻¹ (56% S, 25% Cu and 15% In) and 0.40 from that at 583 cm⁻¹ (88% B and 12% S). The lowest vibration that adds 0.1 or more is at 102 cm⁻¹ (52% Cu and 41% In), and adds 0.13. The polar vibrations' mean frequency, weighted by what each adds and taken over inverse squares, is 196 cm⁻¹. That leaves out those under 102 cm⁻¹, which together add only 0.04.", "The lowest optical vibration's kinetic energy is 67% Cu, 19% In and 14% S, and the highest one's 88% B and 12% S."], "on_the_method": {"known_error": "In our tests against measurements, in r²SCAN, electronic permittivities over 5, in transition metals' compounds, were typically 16% too high (12 crystals), and static ones under 20 in those compounds were 13% off (10, mostly measured at room temperature)."}}, "run_times": {"this_property": ["r²SCAN DFPT Γ-point phonons, permittivity and Born charges with their ground state (8 atoms, 5×5×5 k-mesh, further k-points of its own for the field's response): 46 s on 16 vCPUs (AMD EPYC)."]}}